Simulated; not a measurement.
{"formula": "Sr3GeO5", "space_group": "P4/ncc", "property": "Seebeck coefficient against doping and temperature", "of": {"carriers": "electrons"}, "method": {"name": "Boltzmann equation at a constant relaxation time, on r²SCAN's bands with spin–orbit coupling", "program": "The DFT code and BoltzTraP2 26.3.1", "known_error": "In our only tests with gaps over 1 eV in r²SCAN, on three oxides and TiCoSb, whose gaps reach 2.2 eV, it fell short of all 14 measured coefficients, typically by a third. Our checks add no k-points between the lines that a note describes, so a value can occasionally be off by several times what they show, above all where many bands cross near an edge, as in a supercell."}, "notes": ["Each mass is that of one parabolic band with as many electrons and the same conductivity or Seebeck coefficient.", "The values without an axis are for grains of all orientations side by side.", "While one sign of carrier conducts, the coefficient depends on how the relaxation time changes with energy, and not on its length. The second set of values has scattering in proportion to the density of states, which in doped crystals missed measurements by more, nearly always falling short, and sometimes had the wrong sign.", "The highest power factor is sought among the dopings of 10¹⁷ to 10²¹ per cm³ that give the coefficient the carriers' own sign, and leave the Fermi level within 0.5 eV of the gap.", "Doping only moves the Fermi level in the static crystal's bands, which is crude at 10²¹ per cm³. Phonon drag and polarons are left out, and whether the crystal can be so doped or so heated isn't calculated.", "The remaining notes are on the crystal's structure and ground state.", "The gap in r²SCAN is typically 20 to 30% too narrow, by our tests."], "caution": "Some of these results are doubtful; see the notes after them.", "structure": {"origin_choice": 2, "cell": {"a": 7.073, "c": 11.117}, "sites": [["Sr", "4c", 0.25, 0.25, -0.0114], ["Sr", "8f", 0.0559, 0.9441, 0.25], ["Ge", "4b", 0.75, 0.25, 0], ["O", "4c", 0.25, 0.25, 0.2079], ["O", "16g", 0.163, 0.5755, 0.4023]], "relaxed_in": "r²SCAN", "starting_structure": "a calculated one from the Materials Project"}, "values": {"net_doping_per_cm3": [1e+18, 1e+19, 1e+20, 1e+21], "seebeck_coefficient_microvolt_per_K": {"300 K": [-378, -190, -57, null], "600 K": [-469, -274, -107, null], "900 K": [-523, -327, -147, null]}, "seebeck_coefficient_with_scattering_by_density_of_states_microvolt_per_K": {"300 K": [-333, -150, -34, null], "600 K": [-420, -228, -71, null], "900 K": [-472, -276, -103, null]}, "seebeck_coefficient_by_axis_microvolt_per_K": {"a": {"300 K": [-378, -190, -57, null], "600 K": [-469, -274, -107, null], "900 K": [-523, -326, -147, null]}, "c": {"300 K": [-378, -190, -57, null], "600 K": [-469, -274, -108, null], "900 K": [-523, -327, -148, null]}}, "conductivity_over_relaxation_time_1e18_per_ohm_m_s": {"300 K": [0.068, 0.67, 6.3, null], "600 K": [0.065, 0.65, 6.2, null], "900 K": [0.063, 0.63, 6.0, null]}, "conductivity_over_relaxation_time_by_axis_1e18_per_ohm_m_s": {"a": {"300 K": [0.067, 0.66, 6.2, null], "600 K": [0.064, 0.64, 6.1, null], "900 K": [0.062, 0.62, 5.9, null]}, "c": {"300 K": [0.07, 0.69, 6.5, null], "600 K": [0.067, 0.67, 6.4, null], "900 K": [0.065, 0.65, 6.2, null]}}, "fermi_level_above_the_conduction_band_bottom_eV": {"300 K": [-0.05, 0.02, 0.18, null], "600 K": [-0.15, -0.02, 0.17, null], "900 K": [-0.28, -0.09, 0.15, null]}, "conductivity_mass_in_electron_masses": {"300 K": [0.42, 0.42, 0.45, null], "600 K": [0.43, 0.43, 0.46, null], "900 K": [0.45, 0.45, 0.47, null]}, "seebeck_mass_in_electron_masses": {"300 K": [0.41, 0.41, 0.42, null], "600 K": [0.41, 0.41, 0.42, null], "900 K": [0.42, 0.42, 0.43, null]}, "highest_power_factor_over_relaxation_time_1e10_W_per_m_K2_s": {"300 K": 2.6, "600 K": 7.3, "900 K": 13}, "doping_at_that_power_factor_per_cm3": {"300 K": 2e+19, "600 K": 7e+19, "900 K": 1e+20}, "seebeck_coefficient_at_that_power_factor_microvolt_per_K": {"300 K": -131, "600 K": -133, "900 K": -135}, "gap_of_these_bands_eV": 3.67}, "ground_state": {"method": "r²SCAN", "program": "dft", "energy_above_hull_meV_per_atom": 6, "magnetic_order": "none"}, "notes_on_the_results": {"notes": ["The bands have a gap of 3.67 eV, against a gap of 3.67 eV without spin–orbit coupling.", "Within 0.3 eV of their bottom, the conduction bands have minima at Γ (one valley).", "The sums count the calculated bands' states within 1.2 eV of the band edges, with BoltzTraP2's limit on the Fermi function's argument (fd._FD_XMAX) set to 60. For the second set, our script finds the mean squared velocity at each energy in bins of 0.005 meV, on up to eight randomly shifted k-meshes.", "BoltzTraP2 interpolated the bands from 585 k-points that symmetry leaves distinct, and misses further points near the edges by about 1 meV. The crystal's lattice planes lie up to 11.1 Å apart, so each k-point near a band edge was put on a line of 16 across the zone, at right angles to those planes. As a check, the sums were repeated with lines of half as many, and with a Fourier series that is smoother from one line to the next, each time with other random shifts. That changes the given tables of Seebeck coefficients and conductivities by 2% or less, with a coefficient's size taken as at least 86 μV/K and at most 500.", "A null Seebeck coefficient at one doping is where the Fermi level would lie over 0.5 eV beyond the gap, which wasn't calculated.", "The remaining notes are on the crystal's structure and ground state.", "The crystal's relaxation moved far from the starting structure."]}, "run_times": {"this_property": ["r²SCAN+SOC single point with band energies, 3 runs (36 atoms, 16 k-points): from 65 s (bands at 16 k-points) to 3.5 min (bands at 110 k-points) on 16 vCPUs (Intel Xeon), summing to 7.7 min.", "r²SCAN+SOC single point with band energies, 3 runs (36 atoms, 16 k-points): from 8.7 min to 14 min (both of those: bands at 136 k-points) on 16 vCPUs (Intel Xeon), summing to 35 min.", "BoltzTraP2, band interpolation and Boltzmann transport, 3 runs (36 atoms, 14 bands): from 14 s (304 irreducible k-points) to 18 s (585 irreducible k-points) on 4 vCPUs (AMD EPYC), summing to 49 s.", "BoltzTraP2, band interpolation and search for valleys (36 atoms, 14 bands, 182 irreducible k-points): 2 s on 4 vCPUs (Intel Xeon).", "Together these used 12 vCPU-hours."]}}